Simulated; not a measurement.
{"formula": "Y2FeCoGe2C", "space_group": "Cm", "property": "magnetic ground state among collinear orders", "method": {"name": "r²SCAN", "program": "dft", "known_error": "On metals of V to Ni other than oxides and halides in our tests, it told rightly whether a magnet has a net moment or is an antiferromagnet in 82 of 96, made strong magnets' net moments 14% too large on average, and gave moments to 13 of 22 that have no magnetic order. Its competing phases and elements may have used any of our builds. Put on one zero, their energies agreed within 0.13 meV per atom in nine of ten, but about one magnetic run in fifty ended in another state."}, "notes": ["The moments are spins alone, and a site's is that within a sphere whose radius is about 0.4 of its atom's shortest bond.", "r²SCAN puts the magnetic metals Cr, Fe and Co too low in energy beside many of their compounds, so one that has been made can seem unstable, most of all where that element is among its competing phases.", "Plain r²SCAN's moments in the antiferromagnetic metals that we tested were about right where the measured ones are large, but 1 to 2 μB too high where those are about 2 μB or less. Plain r²SCAN also gives moments, small or large, to many metals that have no magnetic order."], "caution": "Some of these results are doubtful; see the notes after them.", "structure": {"cell": {"a": 10.774, "b": 3.948, "c": 6.852, "beta": 128.63}, "sites": [["Y", "2a", 0, 0, 0], ["Y", "2a", 0.1152, 0, 0.5818], ["Fe", "2a", 0.3631, 0, 0.2042], ["Co", "2a", 0.7505, 0, 0.38], ["Ge", "2a", 0.3945, 0, 0.584], ["Ge", "2a", 0.7186, 0, 0.9972], ["C", "2a", 0.5565, 0, 0.2912]], "relaxed_in": "r²SCAN", "starting_structure": "a calculated one from the Open Quantum Materials Database"}, "values": {"magnetic_order": "antiferromagnetic", "kind_of_order_is_decided_in_this_method": true, "net_moment_μB_per_formula_unit": 0.0, "site_moments_μB": {"Fe": [1.62, -1.62], "Co": [0.88, -0.88], "C": [0.06, -0.06]}, "list_of_orders": [{"order": "spins opposed in half of the Co–Fe pairs at 2.92 Å, all at 3.53 Å, 2/3 at 5.37 Å, half at 6.30 Å and all at 6.32 Å", "energy_meV_per_magnetic_atom": -44}, {"order": "the ground state's order (spins opposed in half of the Co–Fe pairs at 2.92 Å, all at 3.53 Å, 2/3 at 5.37 Å, half at 6.30 Å and none at 6.32 Å)", "energy_meV_per_magnetic_atom": -43}, {"order": "spins opposed in half of the Co–Fe pairs at 2.92 Å, all at 3.53 Å, 1/3 at 5.37 Å, half at 6.30 Å and all at 6.32 Å", "energy_meV_per_magnetic_atom": -42}, {"order": "spins opposed in half of the Co–Fe pairs at 2.92 Å, all at 3.53 Å, 1/3 at 5.37 Å, half at 6.30 Å and none at 6.32 Å", "energy_meV_per_magnetic_atom": -38}, {"order": "spins opposed in all of the Co–Fe pairs at 2.92 Å, all at 3.53 Å, none at 5.37 Å, all at 6.30 Å and none at 6.32 Å (0.7 μB on Co)", "energy_meV_per_magnetic_atom": -10.3}, {"order": "Co opposed to Fe (spins opposed in all of the Co–Fe pairs at 2.92 Å, all at 3.53 Å, all at 5.37 Å, all at 6.30 Å and all at 6.32 Å) (0.6 μB on Co)", "energy_meV_per_magnetic_atom": 0}]}, "ground_state": {"method": "r²SCAN", "program": "dft", "energy_above_hull_meV_per_atom": 16}, "notes_on_the_results": {"notes": ["By their coarse meshes of k-points, the list's energies can be several meV off.", "Spins are opposed in half of the Co–Fe pairs at 2.94 Å and in all at 3.55 Å. The spins form (111) layers 1.2 to 1.5 Å apart, two up and two down.", "This is the lowest state found from 20 collinear starts. The list's distances and energies, per Fe or Co atom, are from rougher runs with fewer k-points, on the structure relaxed from parallel spins. With the two compared states relaxed and with the full k-points, this state lies 48 meV per Fe or Co atom below the state that parallel spins led to. The order that is lowest in the list ends 0.4 meV per Fe or Co atom above this one. Some spins of a parallel start turned over by themselves, so there is no relaxed parallel state to compare with. The list leaves out further states, from −23 up.", "In its magnetic order, a distortion strains the crystal by up to 0.2% and shifts atoms by up to 0.02 Å, which is averaged out in the structure that is given."]}}